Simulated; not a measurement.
{"formula": "TiPdAgIn", "space_group": "F-43m", "property": "optical response and colour of a metal", "method": {"name": "r²SCAN", "program": "dft", "known_error": "In our tests on 21 metals, its reflectance near 633 nm missed the measured one by 4 percentage points in the median, but by 19 to 28 in copper, TiN and AuAl₂, and in an earlier test by 38 in VN."}, "notes": ["The spectrum is that of independent particles, without local fields or spin–orbit coupling. The free electrons' damping isn't calculated, but taken as 0.1 eV. The transitions between bands are smeared by 0.1 eV, and their lifetimes, which would smooth peaks and dips, are left out.", "A reflectance is a flat surface's at normal incidence, and the colour is that of its mirror reflection in daylight. They and ε are means over polarisations. The film is free-standing and has that mean ε, and the sunlight is AM1.5G. The sphere is far smaller than the wavelength, and a value for a range is a mean over photon energy. The dip is the lowest clear local minimum from 390 to 750 nm, and its place is only rough.", "r²SCAN puts the filled d bands of Ag too high, so any transitions from them begin too low, in a true metal by some tenths of an eV.", "The lowest plasmon is taken as the first energy at which ε₁ rises through zero with an ε₂ under 2, or under 5 if that zero is sharp. The strongest peak of energy loss can lie far higher. Over 8 eV ε₁ often grazes zero, so the plasmon can be many eV wide, and another zero could have counted. Its energy hasn't been tested against measurement."], "structure": {"cell": {"a": 6.49}, "sites": [["Ti", "4a", 0, 0, 0], ["Pd", "4c", 0.25, 0.25, 0.25], ["Ag", "4d", 0.75, 0.75, 0.75], ["In", "4b", 0.5, 0.5, 0.5]], "relaxed_in": "r²SCAN", "starting_structure": "a calculated one from the Alexandria database"}, "values": {"unscreened_plasma_energy_of_free_electrons_eV": 3.28, "lowest_plasmon_eV": 11.99, "interband_onset_eV": null, "reflectance_percent": {"450 nm": 44, "550 nm": 41, "633 nm": 42, "650 nm": 43}, "permittivity_at_633_nm": {"ε1": 5.7, "ε2": 14}, "dip_in_reflectance": {"wavelength_nm": 580, "reflectance_percent": 40}, "interband_ε2": {"0.5 eV": 31, "0.75 eV": 33, "1 eV": 42, "1.25 eV": 25, "1.5 eV": 16, "2 eV": 13, "3 eV": 16, "5 eV": 7.4}, "colour_CIELAB": {"L*": 71, "a*": -2, "b*": -4, "C*": 4}, "sunlight_absorbed_by_an_opaque_piece_percent": 49, "daylight_through_a_10_nm_film_percent": 30, "absorption_of_a_small_sphere_in_water_um2_per_um3": {"400 to 700 nm": 12, "700 to 1350 nm": 6.7}, "mean_interband_ε2_from_800_to_2500_nm": 31}, "ground_state": {"method": "r²SCAN", "program": "dft", "energy_above_hull_meV_per_atom": 50, "magnetic_order": "none"}, "notes_on_the_results": {"notes": ["The mean ε₁ first rises through zero at 0.41 eV, but with an ε₂ of 31 that is too damped to count as a plasmon. The lowest zero that is sharp, or has little loss, is the plasmon at 11.99 eV.", "Up to 8 eV, the mean ε₂ of the transitions between bands has local peaks of 43 at 1.0 eV and 20 at 2.5 eV. It is already over 1 at 0.3 eV, the lowest energy that is looked at, so no onset is given. A clear window, in which it stays under 1 just above the plasmon, is looked for only where the plasmon lies under 5 eV.", "Between 0.5 and 5 eV, a small sphere of it in water absorbs with its most prominent peak at 2.04 eV, where its cross-section for each volume is 11 μm² per μm³ and ε is 6.2 + 13i. By 5 eV that cross-section has risen further, to 73. The sphere's plasmon needs ε₁ near −3.5 and a small ε₂."]}, "run_times": {"this_property": ["r²SCAN single point with independent-particle optics (4 atoms, 1,024 k-points, 63 bands, k·p interpolation between the k-points): 21 s on 4 vCPUs (AMD EPYC)."]}}